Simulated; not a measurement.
{"formula": "Sr5Nb4O15", "space_group": "P-3c1", "property": "lattice thermal conductivity", "of": {"temperature_K": 300}, "method": {"name": "the phonons' Boltzmann equation with three-phonon, four-phonon and isotope scattering, and wave-like tunnelling between branches, on forces from r²SCAN", "program": "The DFT code, phono3py 4.13 and FourPhonon 1.3, with our own scripts for the force constants", "known_error": "In our test of r²SCAN near 300 K on 44 crystals that are bonded in three dimensions, it lay typically 13% above single crystals' measured values and 50% above polycrystals', and one in ten was off by a factor of 2."}, "notes": ["The conductivity is a mean over directions, for the perfect lattice as it is at 0 K, whether or not that survives to this temperature.", "The force constants were fitted to the forces in 30 randomly displaced supercells, with Born charges found by perturbation theory with r²SCAN.", "The strongest bonds set the cubic forces' share, which says little of a loosely held atom.", "The carriers' medians are weighted by the heat that each mode carries, and that of the free path needn't be the product of the other two. These medians follow whichever modes still carry the heat, so more scattering can raise them.", "Branches are counted from the lowest at each wavevector.", "The phonons' mesh has 75 wavevectors, and a listed mode's share of the heat is that of all its equivalent wavevectors together. The modes nearest Γ also stand for the longer waves that the mesh misses, so their shares, and those of the lowest frequencies, depend on the mesh.", "Tunnelling between branches is in the conductivity, and is left out of the shares of the heat and of the medians.", "The grains' walls are taken to scatter every phonon. The values by axis within one grain have the bulk crystal's tunnelling.", "An element's sites are numbered in the order in which the structure lists them.", "Wavevectors q are in the reciprocal axes of the conventional cell.", "The remaining notes are on the crystal's structure and ground state.", "In a wide-gap oxide of Ti, V, Nb, Ta, Mo or W, the gap in r²SCAN is typically 0 to 15% below the measured edge of absorption, by our tests."], "structure": {"cell": {"a": 5.671, "c": 22.955}, "sites": [["Sr", "2a", 0, 0, 0.25], ["Sr", "4d", "1/3", "2/3", 0.0297], ["Sr", "4d", "1/3", "2/3", 0.3584], ["Nb", "4c", 0, 0, 0.0906], ["Nb", "4d", "1/3", "2/3", 0.1972], ["O", "6f", 0.4571, 0, 0.25], ["O", "12g", 0.1025, 0.3322, 0.4444], ["O", "12g", 0.12, 0.3321, 0.6539]], "relaxed_in": "r²SCAN", "starting_structure": "a measured one from the Crystallography Open Database"}, "values": {"conductivity_W_per_m_K": 2.1, "conductivity_by_axis_W_per_m_K": {"a": 2.0, "b": 2.0, "c": 2.2}, "isotopically_pure_conductivity_W_per_m_K": 2.1, "conductivity_in_100_nm_grains_W_per_m_K": 1.8, "conductivity_by_axis_within_one_100_nm_grain_W_per_m_K": {"a": 1.9, "b": 1.9, "c": 1.6}, "frequency_below_which_heat_is_carried_in_100_nm_grains_cm-1": {"50%": 59, "90%": 275}, "percent_of_heat_by_the_lowest_three_branches_in_100_nm_grains": 40, "lattice_thermal_diffusivity_mm2_per_s": 0.83, "isochoric_heat_capacity_MJ_per_m3_K": 2.48, "heat_carriers": {"median_free_path_nm": 9.7, "median_speed_km_per_s": 2.6, "median_lifetime_ps": 4.8, "percent_of_heat_capacity_that_carries_half_the_heat": 0.55}, "frequency_below_which_heat_is_carried_cm-1": {"50%": 54, "90%": 221}, "percent_of_heat_by_frequency_cm-1": {"0 to 50": 40, "50 to 100": 33, "100 to 150": 10, "150 to 200": 7, "200 to 250": 1, "250 to 300": 2, "300 to 350": 2, "350 to 400": 2, "over 400": 4}, "percent_of_heat_by_branch": {"1": 9, "2": 15, "3": 23, "4": 6, "5": 4, "6": 7, "7 to 144": 35}, "modes_that_carry_the_most_heat": [{"branch": 3, "at": "q = (0, 0, 1/3)", "equivalent_wavevectors": 2, "frequency_cm-1": 28, "speed_km_per_s": 5.7, "lifetime_ps": 64, "percent_of_heat": 16.3}, {"branch": 2, "at": "q = (1/5, 0, 0)", "equivalent_wavevectors": 6, "frequency_cm-1": 45, "speed_km_per_s": 2.9, "lifetime_ps": 7.2, "percent_of_heat": 6.1}, {"branch": 6, "at": "q = (0, 0, 1/3)", "equivalent_wavevectors": 2, "frequency_cm-1": 54, "speed_km_per_s": 4.8, "lifetime_ps": 13, "percent_of_heat": 4.6}, {"branch": 4, "at": "q = (0, 1/5, 1/3)", "equivalent_wavevectors": 6, "frequency_cm-1": 52, "speed_km_per_s": 3.1, "lifetime_ps": 5.3, "percent_of_heat": 4.4}, {"branch": 3, "at": "q = (0, 1/5, 1/3)", "equivalent_wavevectors": 6, "frequency_cm-1": 51, "speed_km_per_s": 3.0, "lifetime_ps": 5.1, "percent_of_heat": 3.8}, {"branch": 2, "at": "q = (1/5, 0, 1/3)", "equivalent_wavevectors": 6, "frequency_cm-1": 43, "speed_km_per_s": 2.5, "lifetime_ps": 6.3, "percent_of_heat": 3.4}, {"branch": 1, "at": "q = (0, 0, 1/3)", "equivalent_wavevectors": 2, "frequency_cm-1": 17, "speed_km_per_s": 3.3, "lifetime_ps": 33, "percent_of_heat": 2.9}, {"branch": 2, "at": "q = (0, 0, 1/3)", "equivalent_wavevectors": 2, "frequency_cm-1": 17, "speed_km_per_s": 3.3, "lifetime_ps": 33, "percent_of_heat": 2.9}], "heat_capacity_weighted_anharmonic_linewidth_percent_of_frequency": 3.7, "cubic_forces_at_classical_thermal_displacements_percent_of_harmonic": 15, "four_phonon_percent_of_heat_carrying_phonons_scattering": 12, "tunnelling_percent_of_conductivity": 38}, "ground_state": {"method": "r²SCAN", "program": "dft", "energy_above_hull_meV_per_atom": 0, "magnetic_order": "none"}, "notes_on_the_results": {"notes": ["The conductivity would be 9% higher without four-phonon scattering, and unchanged in the relaxation-time approximation.", "Our own correction for the longest sound waves, which phono3py's mesh samples poorly, has taken 5% off the conductivity.", "Tunnelling isn't calculated again for the mean values without four-phonon scattering, with one isotope of each element and in grains, but is held at 0.79 W/(m K).", "By the fitted force constants, the lowest optical mode at Γ is 42 cm⁻¹, moving the atoms mostly perpendicular to c, with 35% of its kinetic energy on Nb (26% on Nb2), 34% on Sr (18% on Sr3 and 15% on Sr1) and 31% on O (21% on O3); and the lowest mode of the waves that double the cell, at A, is 25 cm⁻¹, moving the atoms mostly perpendicular to c, with 41% of its kinetic energy on Sr (17% on Sr3 and 15% on Sr2), 35% on Nb (18% on Nb2 and 17% on Nb1) and 24% on O (11% on O3). Under 40 cm⁻¹ the fit can be off by tens of cm⁻¹, and can hide a weak instability.", "A separate calculation of its harmonic spectrum, by frozen waves, found no imaginary mode at its own wavevectors."]}, "run_times": {"this_property": ["Drawing of randomly displaced supercells: 3 s on 4 vCPUs (Intel Xeon).", "r²SCAN single point, 34 runs: from 26 s (144 atoms, 4 k-points) to 87 s (240 atoms, 4 k-points) on 16 vCPUs (AMD EPYC), summing to 29 min.", "r²SCAN DFPT permittivity and Born charges with their ground state (48 atoms, 16 k-points, further k-points of its own for the field's response): 76 s on 16 vCPUs (AMD EPYC).", "phono3py and FourPhonon, phonon Boltzmann transport with three-phonon scattering and randomly sampled four-phonon processes, after a fit of force constants to given forces (48 atoms, 75 three-phonon q-points): 8.2 min on 16 vCPUs (Intel Xeon).", "Together these used 10 vCPU-hours."]}}